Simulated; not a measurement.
{"formula": "CuZn2InS4", "space_group": "I-42m", "property": "large polarons", "method": {"name": "r²SCAN, by Fröhlich's model and Feynman's solution of it, from the band masses, the Born charges and the vibrations at Γ", "program": "dft", "known_error": "In our tests on six simple semiconductors and halides, the electrons' coupling lay within 20% of the value that follows from measurements in five (listed by Devreese, arXiv:cond-mat/0004497) and was half of it in CuCl (whose measured phonon we took from memory), and holes, edges of d or f bands and compounds of Pb, Bi or Po weren't tested."}, "notes": ["Spin–orbit coupling is left out. Where an edge is made of the levels of In, other than s levels, it can change that carrier's mass severalfold, and the other values change with the mass.", "Masses are in electron masses, at the polar phonons' energy from each band edge, and α is the Fröhlich coupling. The model leaves out short-range forces, which can trap a carrier whatever its α.", "The remaining notes are on the crystal's structure and ground state.", "r²SCAN puts Cu's and Ag's filled d levels too high, so such a compound's gap is typically 0.6 to 1.1 eV too narrow, and can close."], "caution": "Some of these results are doubtful; see the notes after them.", "values": {"electron_frohlich_coupling": 0.367, "electron_polaron_binding_meV": 14, "electron_polaron_mass_m_e": 0.18, "hole_frohlich_coupling": 0.861, "hole_polaron_binding_meV": 33, "hole_polaron_mass_m_e": 1.1, "mean_longitudinal_polar_phonon_meV": 38}, "structure": {"cell": {"a": 5.453, "c": 10.956}, "sites": [["Cu", "2a", 0, 0, 0], ["Zn", "4d", 0, 0.5, 0.25], ["In", "2b", 0, 0, 0.5], ["S", "8i", 0.2362, 0.2362, 0.1286]], "relaxed_in": "r²SCAN", "starting_structure": "a calculated one from the Materials Project"}, "ground_state": {"method": "r²SCAN", "program": "dft", "energy_above_hull_meV_per_atom": 5, "magnetic_order": "none"}, "notes_on_the_results": {"notes": ["ε∞ is 6.59 and ε₀ is 9.58, and 1/ε∞ − 1/ε₀, as a mean over directions, is 0.0474. The longitudinal polar modes that screen most lie between 35 and 43 meV.", "Electrons, at Γ: the conductivity mass is 0.17, and α uses ⟨√m⟩² = 0.17. Summed over the polar modes, α is 0.37, and with a mean phonon of 38 meV the length √(ħ/2mω) is 24.5 Å. The polaron is bound by 14.1 meV, and its mass is 0.18.", "Holes, at Γ: the conductivity mass is 0.96, and α uses ⟨√m⟩² = 0.92, over 2 bands. Summed over the polar modes, α is 0.86, and with a mean phonon of 38 meV the length √(ħ/2mω) is 10.4 Å. The polaron is bound by 33.3 meV, and its mass is 1.1. With the band's anisotropy, the coupling adds to the polaron's mass, to first order, as α = 1.03 would in a round band. By direction and band, the masses run from about 0.19 to 6.3 or more, so one mass stands for them only roughly.", "Each band within 0.12 eV of an edge is calculated out to 0.4 Å⁻¹ from it, and interpolated smoothly between the calculated directions. The conductivity mass is from the carriers' mean squared speed in those bands, by Boltzmann's weights. Their kT is set to two fifths of the phonons' energy, so that a parabolic band's current would be carried at that energy.", "For the coupling and the range of masses, a band is taken as a parabola in each direction, which understates α and the polaron's mass where it flattens further out. Where it doesn't reach the phonons' energy, the parabola is fitted where it comes nearest to that, and is rough. In the coupling, a split-off band counts by its Boltzmann factor at 300 K, or is left out if it's over 0.04 eV away and flat in some direction. A polaron's mass is the conductivity mass times the factor that Feynman's whole solution gives for the ellipsoid that best fits its band.", "With so narrow a calculated gap, ε∞ and a light band's mass can be far off, and the polarons' values with them."]}, "run_times": {"this_property": ["r²SCAN DFPT Γ-point phonons, permittivity and Born charges with their ground state (8 atoms, 147 k-points, 1,560-point k-mesh for the field's response in a reduced basis): 4.8 min on 16 vCPUs (AMD EPYC).", "r²SCAN single point with band energies (8 atoms, 75 k-points, bands at 49 k-points): 10 s on 4 vCPUs (AMD EPYC).", "Together these used 77 vCPU-minutes."]}}